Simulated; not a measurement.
{"title": "Sb dissolved in Ni₂Al₃", "series": ["Guests in Ni₂Al₃, on the Al site", "Guests in Ni₂Al₃, on the Ni site", "Sb in intermetallic compounds, on a host atom's site"], "method": "Plane-wave PAW DFT in our DFT code, in a neutral periodic cell of the ideal crystal, of fixed size, at 0 K, with no zero-point energy or spin–orbit coupling. The learned potential PET-MAD-S 1.6 proposed starting structures, and gives none of the values. r²SCAN relaxed them with quicker settings: a 2×2×2 k-mesh, a smearing of 0.2 eV, coarser grids, larger cores for a host's late metals, and plane waves that fade out around 390 eV. r²SCAN's energies are single points at those structures, on a 6×6×6 mesh (interpolated from a coarser one) with that cutoff at 510 eV and a search for lower electronic and magnetic states, and are extrapolated from a smearing of 0.1 eV to none. PBEsol, RPBE and optB86b-vdW gave single points on the coarse mesh, with spin only where r²SCAN has moments and with those structures stretched to each one's own lattice, and take r²SCAN's correction for the mesh.", "definitions": "A solution energy is that of putting one guest atom in the crystal, and is positive where that costs energy. The guest comes from rhombohedral Sb. A removed host atom goes to a reservoir at either of two limits. Each is where the host meets that pure element (face-centred cubic Ni; face-centred cubic Al) or, if that comes first, where the other element's vacancies cost nothing. Each method has its own limits, which are named as in r²SCAN. These are outer bounds, which ignore antisites, the host's other compounds and any that the guest would form. A relaxation volume is by how much the defect would swell the crystal at a fixed shape (which the bulk modulus also assumes), from the cell's pressure. The strain energy is roughly what that swelling would take off the solution energy, and hasn't been taken off. A route's highest saddle includes the making of any vacancy, and so is its activation energy in equilibrium, along its easiest direction. Routes and sites that aren't listed aren't compared, and may be lower.", "known_errors": "These solution energies haven't been checked against measurements. In compounds, activation energies were on average 51% off the measured ones, and 9 of 10 were too high. That misses our mark for the values. In tests, a final mesh 1.6 times as dense moved 9 solution energies by 0.03 eV on average (0.9% of their size, and 0.06 eV at most). Cells of twice the size moved 15 solution energies by 0.05 eV on average (1.4% of their size, and 0.19 eV at most). VASP in our DFT code's place moved 9 solution energies by 0.01 eV on average (0.3% of their size, and 0.03 eV at most).", "doubts": ["Some of these results are doubtful; see the notes after them."], "host": {"name": "Ni₂Al₃", "structure": "Ni₂Al₃ type", "space_group": "P-3m1 (164)", "r²SCAN lattice constants, Å": [4.005, 4.005, 4.869], "r²SCAN bulk modulus, GPa": 145, "supercell": "90 sites, at least 11.96 Å from their images", "formation energy, eV per atom": {"r²SCAN": -0.64, "PBEsol": -0.62, "RPBE": -0.6, "optB86b-vdW": -0.62}, "r²SCAN mean Bader charges, e": {"Ni": -2.75, "Al": 1.83}, "r²SCAN chemical potentials, in eV from the pure elements'": {"Ni-rich": {"Ni": 0.0, "Al": -1.06}, "Al-rich": {"Ni": -1.6, "Al": 0.0}}}, "sites": {"on the Ni site": {"solution energy, eV": {"against pure Ni": {"r²SCAN": 3.54, "PBEsol": 3.4, "RPBE": 3.37, "optB86b-vdW": 3.51}, "Ni-rich": {"r²SCAN": 3.54, "PBEsol": 3.4, "RPBE": 3.37, "optB86b-vdW": 3.51}, "Al-rich": {"r²SCAN": 1.94, "PBEsol": 1.85, "RPBE": 1.88, "optB86b-vdW": 1.97}}, "agreement": "r²SCAN, PBEsol, RPBE and optB86b-vdW put its value against pure Ni from 3.37 to 3.54 eV, a spread of 5% of r²SCAN's value.", "in r²SCAN": {"guest's nearest atoms' distances, Å": {"Al": [2.58, 2.69, 2.7, 2.7, 2.7, 2.81, 2.81, 2.82], "Ni": [2.68, 2.68, 2.68]}, "guest's Bader charge, e": -1.63, "guest's Bader volume, Å³": 28.3, "guest's moment, μB": 0.0, "relaxation volume, Å³": 17.8, "those distances in the perfect crystal, Å": {"Al": [2.42, 2.42, 2.42, 2.42, 2.44, 2.52, 2.52, 2.52], "Ni": [2.72, 2.72, 2.72]}, "guest's distance from the site, Å": 0.08, "largest move of a host atom, Å": 0.33, "strain energy of the fixed cell, eV": 0.12, "atoms around the guest (x y z from it, Å)": "Al 0.00 0.00 2.58; Ni -1.95 -1.12 -1.46; Ni 1.95 -1.13 -1.46; Ni 0.00 2.25 -1.45; Al 0.00 0.00 -2.69; Al -2.16 1.25 -1.02; Al 2.16 1.25 -1.02; Al 0.00 -2.49 -1.02; Al -2.27 -1.31 1.01; Al 2.28 -1.31 1.01; Al 0.00 2.63 1.01"}}, "on the Al site": {"solution energy, eV": {"against pure Al": {"r²SCAN": 0.87, "PBEsol": 0.72, "RPBE": 0.88, "optB86b-vdW": 0.91}, "Ni-rich": {"r²SCAN": -0.2, "PBEsol": -0.32, "RPBE": -0.11, "optB86b-vdW": -0.12}, "Al-rich": {"r²SCAN": 0.87, "PBEsol": 0.72, "RPBE": 0.88, "optB86b-vdW": 0.91}}, "agreement": "r²SCAN, PBEsol, RPBE and optB86b-vdW put its value against pure Al from 0.72 to 0.91 eV, a spread of 22% of r²SCAN's value.", "in r²SCAN": {"guest's nearest atoms' distances, Å": {"Ni": [2.45, 2.52, 2.55, 2.55, 2.55], "Al": [2.82, 2.82, 2.82, 3.0, 3.0, 3.0]}, "guest's Bader charge, e": -0.36, "guest's Bader volume, Å³": 22.9, "guest's moment, μB": 0.0, "relaxation volume, Å³": 6.4, "those distances in the perfect crystal, Å": {"Ni": [2.42, 2.44, 2.52, 2.52, 2.52], "Al": [2.73, 2.73, 2.73, 2.88, 2.88, 2.88]}, "guest's distance from the site, Å": 0.06, "largest move of a host atom, Å": 0.13, "strain energy of the fixed cell, eV": 0.02, "atoms around the guest (x y z from it, Å)": "Ni 0.00 0.00 2.45; Ni 0.00 0.00 -2.52; Ni 2.00 1.16 -1.06; Ni 0.00 -2.31 -1.06; Ni -2.00 1.16 -1.06; Al 0.00 -2.44 1.42; Al 2.11 1.22 1.42; Al -2.11 1.22 1.42; Al -2.04 -1.18 -1.87; Al 0.00 2.35 -1.87; Al 2.04 -1.18 -1.87", "each Wyckoff site's energy over the lowest, with the quicker settings, eV": [["1a", 0.63], ["2d", 0.0]]}}}, "compared": {"Ni-rich": {"lowest of these sites": {"r²SCAN": "Al site", "PBEsol": "Al site", "RPBE": "Al site", "optB86b-vdW": "Al site"}, "each route's highest saddle over the guest on its lowest site, eV": {"by Ni vacancies": {"r²SCAN": 7.15, "PBEsol": 7.0, "RPBE": 6.44, "optB86b-vdW": 6.68}, "by Al vacancies": {"r²SCAN": 2.81, "PBEsol": 2.58, "RPBE": 2.35, "optB86b-vdW": 2.41}}, "lowest of these routes": {"r²SCAN": "by Al vacancies", "PBEsol": "by Al vacancies", "RPBE": "by Al vacancies", "optB86b-vdW": "by Al vacancies"}}, "Al-rich": {"lowest of these sites": {"r²SCAN": "Al site", "PBEsol": "Al site", "RPBE": "Al site", "optB86b-vdW": "Al site"}, "each route's highest saddle over the guest on its lowest site, eV": {"by Ni vacancies": {"r²SCAN": 2.9, "PBEsol": 2.86, "RPBE": 2.47, "optB86b-vdW": 2.56}, "by Al vacancies": {"r²SCAN": 3.87, "PBEsol": 3.62, "RPBE": 3.34, "optB86b-vdW": 3.44}}, "lowest of these routes": {"r²SCAN": "by Ni vacancies", "PBEsol": "by Ni vacancies", "RPBE": "by Ni vacancies", "optB86b-vdW": "by Ni vacancies"}}}, "notes_on_the_results": {"doubts": ["In r²SCAN the guest and a vacancy on the Ni sites still attract by 0.44 eV when 4.87 Å apart. If that comes from the cell's size, that site's solution, binding and activation energies are off by up to as much.", "The route by Ni vacancies has doubts, which its own record lists.", "The route by Al vacancies has doubts, which its own record lists."]}, "run_times": ["r²SCAN relaxation of the perfect supercell, in our DFT code (90 atoms): 26 s on 16 vCPUs (AMD EPYC).", "r²SCAN single points at the full cutoff, on the fine mesh with a search for lower electronic states, and on the coarse mesh, in our DFT code, 3 runs (90 atoms): 25 to 29 s each on one H100.", "single points in PBEsol, RPBE, optB86b-vdW, in our DFT code, 3 runs (90 atoms): 9 to 13 s each on one H100.", "relaxations of a reference crystal or molecule in each functional, in our DFT code, 8 runs (1 to 6 atoms): 6 to 54 s each on 8 vCPUs (AMD EPYC, Intel Xeon).", "a search for single sites' forms with the learned potential PET-MAD-S 1.6, which only proposes structures, 2 runs (90 atoms): 65 to 100 s each on 4 vCPUs (AMD EPYC).", "r²SCAN relaxations of one site, in our DFT code, 2 runs (90 atoms): 29 to 74 s each on 8 vCPUs (AMD EPYC 9755)."]}